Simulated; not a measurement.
{"formula": "Ni9ZnSb2", "space_group": "P4/mmm", "property": "magnetic moments under pressure", "method": {"name": "r²SCAN, from cells of slightly less and more volume with the shape and atoms relaxed, at 0 K", "program": "dft", "known_error": "In our tests of r²SCAN on three strongly magnetic metals, the net moment's fall with pressure was within 12% of the measured one in two of them, but three times too small in YFe₂, and in 29 crystals whose d ln m/d ln V was 1 or more, another meta-GGA found no magnetic order in half, and typically differed by a factor of two in the rest."}, "notes": ["The values leave out spin–orbit coupling.", "The remaining notes are on the crystal's structure and ground state.", "r²SCAN can give a metal moments that are too large, or that the real one lacks, and can choose the wrong order."], "caution": "The crystal's structure or ground state is in some doubt; see the notes after the results.", "structure": {"cell": {"a": 3.657, "c": 10.801}, "sites": [["Ni", "1a", 0, 0, 0], ["Ni", "2e", 0, 0.5, 0.5], ["Ni", "2g", 0, 0, 0.3326], ["Ni", "4i", 0, 0.5, 0.1565], ["Zn", "1c", 0.5, 0.5, 0], ["Sb", "2h", 0.5, 0.5, 0.3245]], "relaxed_in": "r²SCAN", "starting_structure": "a calculated one from the Alexandria database"}, "values": {"log_moment_slope_with_log_volume": 3.85, "hydrostatic_bulk_modulus_GPa": 187}, "ground_state": {"method": "r²SCAN", "program": "dft", "energy_above_hull_meV_per_atom": 13, "magnetic_order": "ferromagnetic", "kind_of_order_is_decided_in_this_method": false}, "notes_on_the_results": {"notes": ["With 2% less and more volume (steps of 0.02 in ln V), and the shape and atoms relaxed, in the same magnetic order, the pressure changes by +3.93 and −3.55 GPa, which is a bulk modulus of 187 GPa. Each 1% of volume changes a by 0.32% and c by 0.36%.", "The integral of the spin density's size, which is 0.20 μB per atom, changes by −7.61% when squeezed and by +7.80% when stretched, so d ln m/d ln V is 3.85. The net moment changes by −0.018 and +0.022 μB per formula unit.", "The remaining notes are on the crystal's structure and ground state.", "The magnetic order is undecided, since the lowest states are too close to rank with confidence."]}, "run_times": {"this_property": ["r²SCAN relaxation in a fixed cell, 7 runs (12 atoms, 588 k-points, spin-polarised): from 19 s (1 step) to 70 s (3 steps) on 16 vCPUs, summing to 4.9 min."]}}